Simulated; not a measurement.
{"formula": "Pt12Si5", "space_group": "P4/n", "property": "electric field gradients and quadrupole couplings", "method": {"name": "r²SCAN", "program": "dft", "known_error": "These runs use's own PAW data, which differ from the ground state's."}, "notes": ["The gradients are for atoms at rest. Vzz is the tensor's principal value of largest size. A site's number counts its element's sites in the structure's order.", "Spin–orbit coupling is left out, which can move the gradients at and beside Pt. In our tests it moved some heavy elements' by next to nothing, and Bi's in Bi₂Se₃ by over half."], "caution": "Some of these results are doubtful; see the notes after them.", "values": {"sites": {"Pt1": {"Vzz_1e21_V_per_m2": 9.53, "asymmetry": 0.73, "Vzz_axis": "at 85° to its shortest bond (to Si)"}, "Pt2": {"Vzz_1e21_V_per_m2": 13.6, "asymmetry": 0.86, "Vzz_axis": "at 84° to its shortest bond (to Si)"}, "Pt3": {"Vzz_1e21_V_per_m2": 9.44, "asymmetry": 0.53, "Vzz_axis": "at 60° to its shortest bond (to Si)"}, "Pt4": {"Vzz_1e21_V_per_m2": -3.9, "asymmetry": 0.37, "Vzz_axis": "at 31° to its shortest bond (to Si)"}, "Pt5": {"Vzz_1e21_V_per_m2": -7.95, "asymmetry": 0.84, "Vzz_axis": "at 35° to its shortest bond (to Si)"}, "Pt6": {"Vzz_1e21_V_per_m2": 6.16, "asymmetry": 0.19, "Vzz_axis": "at 41° to its shortest bond (to Si)"}, "Si1": {"Vzz_1e21_V_per_m2": -0.13, "asymmetry": 0.0}, "Si2": {"Vzz_1e21_V_per_m2": -0.08, "asymmetry": 0.0}, "Si3": {"Vzz_1e21_V_per_m2": -3.14, "asymmetry": 0.44}, "Si4": {"Vzz_1e21_V_per_m2": -3.03, "asymmetry": 0.14}}}, "structure": {"origin_choice": 2, "cell": {"a": 13.461, "c": 5.561}, "sites": [["Pt", "8g", 0.0366, 0.5964, 0.0387], ["Pt", "8g", 0.0442, 0.0815, 0.3974], ["Pt", "8g", 0.0939, 0.7872, 0.2544], ["Pt", "8g", 0.1036, 0.268, 0.1912], ["Pt", "8g", 0.1028, 0.2852, 0.6914], ["Pt", "8g", 0.1034, 0.7693, 0.7542], ["Si", "2a", 0.25, 0.75, 0], ["Si", "2c", 0.25, 0.25, 0.4441], ["Si", "8g", 0.0581, 0.1367, 0.9339], ["Si", "8g", 0.067, 0.6335, 0.483]], "relaxed_in": "r²SCAN", "starting_structure": "a calculated one from the Materials Project"}, "ground_state": {"method": "r²SCAN", "program": "dft", "energy_above_hull_meV_per_atom": 92, "magnetic_order": "none"}, "notes_on_the_results": {"notes": ["By Löwdin's projections in the DFT code, Pt1's d orbitals hold 9.06 electrons, and dxy + dx²−y² − (dxz + dyz)/2 − dz² is −0.04, with z along the axis of Vzz; Pt2's d orbitals hold 9.06 electrons, and dxy + dx²−y² − (dxz + dyz)/2 − dz² is −0.09, with z along the axis of Vzz; Pt3's d orbitals hold 9.01 electrons, and dxy + dx²−y² − (dxz + dyz)/2 − dz² is −0.03, with z along the axis of Vzz. These counts move charge from anions to cations, so they compare only between sites with like neighbours, and to about 0.03 electron. A positive imbalance makes Vzz more positive, but uneven p orbitals, which aren't counted, often outweigh it.", "The gradient at Pt1, Pt2, Pt3, Pt4, Pt5 and Pt6 is what is left of large parts that cancel.", "At Si1, Si2, Si3 and Si4, a coarser mesh of k-points may change the gradient by up to a quarter, or by 0.04 × 10²¹ V/m² where it is small.", "We haven't compared a gradient at Pt1, Pt2, Pt3, Pt4, Pt5 and Pt6 with measurement, so the known error doesn't cover it.", "Where the asymmetry is near 1, Vzz's sign and axis say little."]}, "run_times": {"this_property": ["r²SCAN single point with electric field gradients (68 atoms, 108 k-points): 2.4 min on 16 vCPUs (Intel Xeon).", "r²SCAN single point with electric field gradients on a coarser k-mesh as a check (68 atoms, 72 k-points): 2.4 min on 16 vCPUs (Intel Xeon).", "r²SCAN single point (68 atoms, 90 k-points): 2.3 min on 16 vCPUs (AMD EPYC).", "Together these used 1.9 vCPU-hours."]}}